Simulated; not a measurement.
{"formula": "SrAuSb", "space_group": "P-6m2", "property": "optical response and colour of a metal", "method": {"name": "r²SCAN+rVV10", "program": "dft", "known_error": "In our tests on 21 metals, its reflectance near 633 nm missed the measured one by 4 percentage points in the median, but by 19 to 28 in copper, TiN and AuAl₂, and in an earlier test by 38 in VN."}, "notes": ["The spectrum is that of independent particles, without local fields or spin–orbit coupling. The free electrons' damping isn't calculated, but taken as 0.1 eV. The transitions between bands are smeared by 0.1 eV, and their lifetimes, which would smooth peaks and dips, are left out.", "A reflectance is a flat surface's at normal incidence, and the colour is that of its mirror reflection in daylight. They and ε are means over polarisations. The film is free-standing and has that mean ε, and the sunlight is AM1.5G. The sphere is far smaller than the wavelength, and a value for a range is a mean over photon energy.", "r²SCAN+rVV10 puts the filled d bands of Au too high, so any transitions from them begin too low, in a true metal by some tenths of an eV.", "The lowest plasmon is taken as the first energy at which ε₁ rises through zero with an ε₂ under 2, or under 5 if that zero is sharp. The strongest peak of energy loss can lie far higher. Over 8 eV ε₁ often grazes zero, so the plasmon can be many eV wide, and another zero could have counted. Its energy hasn't been tested against measurement."], "values": {"unscreened_plasma_energy_of_free_electrons_eV": 2.2, "least_unscreened_plasma_energy_over_polarisations_eV": 1.66, "polarisation_of_plasmon_and_onset": "across c", "lowest_plasmon_eV": 11.64, "interband_onset_eV": null, "reflectance_percent": {"450 nm": 46, "550 nm": 45, "633 nm": 43, "650 nm": 42}, "permittivity_at_633_nm": {"ε1": 19, "ε2": 15}, "interband_ε2": {"0.5 eV": 12, "0.75 eV": 12, "1 eV": 7.8, "1.25 eV": 3.1, "1.5 eV": 4.2, "2 eV": 17, "3 eV": 9.3, "5 eV": 6.3}, "colour_CIELAB": {"L*": 73, "a*": 0, "b*": -1, "C*": 1}, "sunlight_absorbed_by_an_opaque_piece_percent": 62, "daylight_through_a_10_nm_film_percent": 25, "width_of_hyperbolic_range_eV": 0.0, "absorption_of_a_small_sphere_in_water_um2_per_um3": {"400 to 700 nm": 9.8, "700 to 1350 nm": 3.1}, "mean_interband_ε2_from_800_to_2500_nm": 7.6}, "structure": {"cell": {"a": 4.655, "c": 4.499}, "sites": [["Sr", "1a", 0, 0, 0], ["Au", "1d", "1/3", "2/3", 0.5], ["Sb", "1f", "2/3", "1/3", 0.5]], "relaxed_in": "r²SCAN+rVV10", "starting_structure": "a calculated one from the Alexandria database"}, "ground_state": {"method": "r²SCAN+rVV10", "program": "dft", "energy_above_hull_meV_per_atom": 41, "magnetic_order": "none"}, "notes_on_the_results": {"notes": ["The free electrons' plasma energy is 2.20 eV (2.4 across c and 1.7 along c). The plasmon is given for light polarised across c, where the crystal conducts best. That polarisation's ε₁ first rises through zero at 0.50 eV, but with an ε₂ of 23 that is too damped to count as a plasmon. The lowest zero that is sharp, or has little loss, is the plasmon at 11.64 eV. By axis, the lowest plasmons are: none under 8 eV (a zero at 0.50 eV is too damped) across c and 0.58 eV along c.", "Up to 8 eV, the mean ε₂ of the transitions between bands has local peaks of 19 at 2.2 eV and 13 at 3.9 eV. For light polarised across c, the ε₂ of the transitions between bands is already over 1 at 0.3 eV, the lowest energy that is looked at, so no onset is given. A clear window, in which it stays under 1 just above the plasmon, is looked for only where the plasmon lies under 5 eV.", "At 633 nm, by axis, ε is 24 + 22i across c and 9.2 + 1.6i along c. Depending on the polarisation, it reflects 52% across c and 26% along c, a contrast of 26 points.", "Between 0.5 and 5 eV, a small sphere of it in water absorbs with its most prominent peak at 1.08 eV, where its cross-section for each volume is 5.7 μm² per μm³ and ε is 3.2 + 8.6i for the polarisation that absorbs most. By 5 eV that cross-section has risen further, to 78. The sphere's plasmon needs ε₁ near −3.5 and a small ε₂.", "From 3.89 eV to 6.90 eV, ε₁ is negative for one polarisation and positive for another, and that is the widest of several such stretches. But to count as hyperbolic it has to be larger in size than ε₂ in both, and no such range is 0.05 eV wide. Within that stretch it comes nearest at 5.96 eV, where ε is −1.5 + 4.5i across c and 2.2 + 4.7i along c.", "The remaining notes are on the crystal's structure and ground state.", "The crystal lies 41 meV per atom above another structure of this formula, in space group P6_3/mmc."]}, "run_times": {"this_property": ["r²SCAN+rVV10 single point with independent-particle optics (3 atoms, 10×10×10 k-mesh, 52 bands, k·p interpolation between the k-points): 23 s on 4 vCPUs (AMD EPYC)."]}}